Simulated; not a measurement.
{"formula": "Pd2HfIn", "space_group": "Fm-3m", "property": "relaxed structure and ground state", "method": {"name": "r²SCAN", "program": "VASP 6.6.1", "in_general": "The crystal is relaxed with density functional theory in VASP, a plane-wave PAW code, using r²SCAN, a meta-GGA functional, with spin. DFT starts from a learned potential's guess (PET-MAD or PET-OMat) where that lies near the starting structure, and from the starting structure too where the guess goes far. A few collinear magnetic orders are tried wherever a moment survives, and the relaxation keeps the starting symmetry unless such an order lowers it. All this is at 0 K, for perfectly ordered crystals, without zero-point energy, spin–orbit coupling, a Hubbard U or long-range dispersion forces. VASP gives the energies, forces and stresses, and our own optimiser moves the atoms and the cell, with the stress corrected for the finite cutoff.", "caveats": ["In tests, the formation energies of hafnium's oxides and nitrides differed by up to 0.07 eV per atom between programs that used the same functional."]}, "values": {"volume_Å3_per_atom": 17.49, "density_g_per_cm3": 12.01, "formation_energy_eV_per_atom": -0.739, "cohesive_energy_eV_per_atom": 4.99, "band_gap_eV": 0.0, "magnetic_order": "none"}, "structure": {"cell": {"a": 6.541}, "sites": [["Pd", "8c", 0.25, 0.25, 0.25], ["Hf", "4a", 0, 0, 0], ["In", "4b", 0.5, 0.5, 0.5]], "relaxed_in": "r²SCAN", "starting_structure": "a calculated one from the Materials Cloud three-dimensional crystals database, as copied in the data set Massive Atomic Diversity", "before_relaxation": {"space_group": "Fm-3m", "cell": {"a": 6.502}, "sites": [["Pd", "8c", 0.25, 0.25, 0.25], ["Hf", "4a", 0, 0, 0], ["In", "4b", 0.5, 0.5, 0.5]]}}, "notes_on_the_results": {"notes": ["Relaxed Pd₂HfIn: space group Fm-3m, 4 atoms in the primitive cell, 17.49 Å³ per atom, 12.01 g/cm³", "Neighbours: Pd has 4 Hf at 2.83 Å, 4 In at 2.83 Å and 6 Pd at 3.27 Å. Hf has 8 Pd at 2.83 Å and 6 In at 3.27 Å. In has 8 Pd at 2.83 Å and 6 Hf at 3.27 Å.", "Formation energy: −0.739 eV per atom, from fcc Pd (space group Fm-3m, ferromagnetic in r²SCAN, unlike the real metal; the moments lower it by about 10 meV per atom), hcp Hf (space group P6_3/mmc) and tetragonal In (space group I4/mmm).", "Cohesive energy: 4.99 eV per atom, from free atoms. The elements' own are Pd 4.09, Hf 6.43, In 2.40. These all leave out spin–orbit coupling, which usually lowers a free atom's energy more than a bound one's, and so would probably lower the crystal's cohesive energy.", "Magnetism: no moments. No lower state came from starting with parallel spins.", "Band gap (r²SCAN): none, so it is a metal. The density of states at the Fermi level, averaged over about 0.1 eV, is 0.55 per eV per atom."]}, "run_times": {"this_calculation": ["VASP, r²SCAN single point, 3 runs (4 atoms, light settings): from 34 s (7×7×7 k-mesh) to 59 s (7×7×7 k-mesh, spin-polarised) on 4 vCPUs (AMD EPYC), summing to 2.2 min.", "The learned potential PET-OMat, finite-difference Hessian to precondition DFT's relaxation, 2 runs (4 atoms): 9 to 10 s each on 4 vCPUs (AMD EPYC).", "VASP, r²SCAN relaxation (4 atoms, 7×7×7 k-mesh, 2 steps): 80 s on 4 vCPUs (AMD EPYC).", "VASP, r²SCAN relaxation (4 atoms, 12×12×12 k-mesh, 2 steps): 75 s on 16 vCPUs (Intel Xeon).", "VASP, r²SCAN single point with band energies (4 atoms, 9×9×9 k-mesh, bands at 72 k-points): 1.7 min on 4 vCPUs (Intel Xeon).", "Together these used 42 vCPU-minutes."]}}